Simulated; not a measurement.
{"material": "amorphous Si₁₂Te₈₂Se₆", "nominal_atomic_percent": {"Se": 6.0, "Si": 12.0, "Te": 82.0}, "how_its_cells_were_made": "A learned potential (a NEP) cooled 6 melts of about 100 atoms (starting temperature 1200 K) at 0.7 K/ps, under 0.3 GPa, and another, PET-MAD, annealed them. VASP, in r²SCAN+rVV10 without spin, then relaxed each glass's atoms and volume at 0 K. The melts were cooled under a load, which was chosen to bring six trial glasses near their measured densities. So fast a quench leaves more disorder than a real glass has, and the composition may really crystallise or unmix.", "cells": 5, "density": {"method": "The volume that VASP's r²SCAN+rVV10 gave after the learned potential's quench.", "known_error": "It was about 4% under the measured density in 32 chalcogenide glasses and films.", "g_per_cm3": 5.2}, "thermal_conductivity": {"method": "Calculated by the harmonic theory of Allen and Feldman, in r²SCAN+rVV10 without spin, by our plane-wave PAW DFT code. That relaxed each cell's atoms again at its volume, to 0.003 eV/Å, and found its force constants by perturbation theory, at 300 eV and Γ. They were interpolated to 4×4×4 wavevectors. The long-ranged forces of the Born charges are left out in every cell, and the levels there are smeared by 0.05 eV. A mode's diffusivity sums its couplings to the others by the heat flux, and we gave that sum's delta function a Gaussian's standard deviation of 0.27 to 0.28 meV, which is four spacings of the lower half of the modes. The modes have Bose–Einstein statistics, and the structure is frozen at every temperature. Anharmonicity, the long free paths of sound waves, any electrons' heat and a film's interfaces are left out.", "known_error": "It usually reads low, and it failed its check on changes. For about 35 chalcogenide glasses and films at room temperature, it gave a median of about 0.75 of the measured value, and 0.6 to 1.15 for eight in ten. Most bulk selenides read about 0.7, as did Ge₂Sb₂Te₅, the best-measured film, while one laboratory's films and two Te-rich glasses mostly read high. It followed the changes among bulk Ge–Ga–Se glasses, but among like tellurides it did worse than assuming none. Other temperatures are unchecked, and many such glasses soften or crystallise below 600 K.", "numerical_tests": "In tests on about ten chalcogenide cells, another k-point moved the value at 300 K by up to 4%, and the recommended 500 eV by about 1% at most. Leaving out the Born charges' forces lowered it by 2 to 6%. VASP's force constants, with our own sum, gave 7% more in one cell. Twice the atoms moved GeSe₂'s by −1 ± 3%.", "cautions": ["Some of these results are doubtful; see the notes after them."], "at_300_k_w_per_m_k": 0.121, "its_standard_error_over_the_cells": 0.002, "by_cell_at_300_k_w_per_m_k": {"1": 0.122, "2": 0.125, "3": 0.118, "4": 0.116, "5": 0.123}, "thermal_diffusivity_at_300_k_mm2_per_s": 0.11, "by_temperature_w_per_m_k": {"100 K": 0.115, "150 K": 0.118, "200 K": 0.12, "250 K": 0.12, "300 K": 0.121, "400 K": 0.121, "500 K": 0.121, "600 K": 0.121}, "notes_on_the_results": {"cautions": ["In cell 4, some interpolated modes away from Γ are imaginary, and are left out.", "Cell 4: Its response to a field was very uneven, or off by over 10% by the program's estimate, so it was run again without the field."]}}, "minimum_thermal_conductivity": {"method": "Cahill and Pohl's formula, for comparison, with the speeds of sound from Voigt's averages of VASP's r²SCAN+rVV10 elastic constants. For those a learned potential proposed how the ions follow a strain.", "known_error": "It reads high. For about 35 chalcogenides, the value at 300 K was a median 1.3 times the measured one, and 1.1 to 2.1 for eight in ten. Such cells' Young's moduli average about 14% under the measured ones, so the speeds are probably a little low.", "longitudinal_and_transverse_speeds_km_per_s": [2.16, 1.17], "at_300_k_w_per_m_k": 0.23, "at_high_temperature_w_per_m_k": 0.23}, "thermodynamics": {"method": "Our harmonic sums over the same r²SCAN+rVV10 modes of our DFT code, at constant volume.", "known_error": "They weren't checked against measurements. They leave out anharmonicity, expansion, the glass transition and the configurational entropy.", "heat_capacity_j_per_g_k": {"100 K": 0.172, "150 K": 0.192, "200 K": 0.203, "250 K": 0.208, "300 K": 0.212, "400 K": 0.216, "500 K": 0.218, "600 K": 0.219}, "vibrational_entropy_at_300_k_j_per_k_and_mole_of_atoms": 47.8, "zero_point_energy_mev_per_atom": 21.9}, "vibrations": {"method": "Our sums over the same harmonic r²SCAN+rVV10 modes and Allen–Feldman diffusivities of our DFT code, with the cells pooled. A participation ratio is 1 where all atoms share a mode's energy equally.", "known_error": "They weren't checked against measurements. In four cells of various glasses, VASP's wavenumbers agreed within about 5 cm⁻¹ (root mean square). So small a cell describes the lowest band poorly, and overstates a localised mode's participation ratio.", "columns": ["per cent of the modes", "their mean diffusivity in mm²/s", "per cent of the conductivity at 300 K", "their mean participation ratio at Γ"], "by_wavenumber_per_cm": {"0 to 50": [25.2, 0.248, 59.2, 0.45], "50 to 100": [33.7, 0.109, 34.6, 0.37], "100 to 150": [15.7, 0.027, 4.0, 0.14], "150 to 200": [13.2, 0.014, 1.7, 0.1], "200 to 250": [0.4, 0.0, 0.0, 0.04], "250 to 300": [0.4, 0.006, 0.0, 0.03], "300 to 350": [5.0, 0.007, 0.3, 0.04], "350 to 400": [4.3, 0.007, 0.2, 0.05], "400 to 450": [1.9, 0.001, 0.0, 0.04], "450 to 500": [0.3, 0.0, 0.0, 0.03]}}, "notes_on_the_results": {"remarks": ["One melt gave no relaxation. The relaxation stalled."]}, "run_times": ["r²SCAN+rVV10 relaxation, perturbation theory and Allen–Feldman sums in our DFT code, 5 runs (100 atoms): 2,822 to 3,656 s each on 16 vCPUs (AMD EPYC).", "r²SCAN+rVV10 relaxation, perturbation theory with a field and Allen–Feldman sums in our DFT code (100 atoms): 3,522 s on 16 vCPUs (AMD EPYC)."]}